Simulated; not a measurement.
{"title": "A matched pair for the selective deposition of HfO₂: HfCl₄, with no inhibitor, on Cu(111) and on hydroxylated cristobalite", "precursor": "HfCl₄ [hafnium tetrachloride]", "series": ["Selective deposition: each precursor, with no inhibitor, on two surfaces. The first is bare Cu(111), and the second is α-cristobalite SiO₂(101) with 4.9 single silanols per nm²", "Selective deposition: HfCl₄ [hafnium tetrachloride], with no inhibitor, on two surfaces. The first is bare Cu(111), and the second is each member in turn"], "method": "Plane-wave PAW DFT, on periodic slabs. Learned potentials quenched any glass and proposed the poses and paths, and r²SCAN+rVV10 refined the lowest, so it gives the structures, bond lengths and charges. The other functionals' energies are single points on those structures, with hybrids only where the slab has a gap. A lower pose or path may exist, and only a few sorts of first reaction were searched.", "known_errors": "Such calculations failed our test of whether they predict a measured selectivity. A kinetic rule, which we fixed beforehand, turned their energies into a call of growth on one surface, on the other, or with no selectivity. It was right for 22 of 50 published cases (44%), where always saying “no selectivity” is right for 25. Of the 25 selective cases it got 6 and had 3 backwards, and it called 9 of the other 25 selective. Where all the functionals agreed it was right for 19 of 38. On 24 further cases it got 11, as does that same guess. This tests the slabs, the energies and that rule together, and says nothing of any one energy's accuracy. The simpler comparisons of rates that are given here weren't tested themselves, and neither they nor the methods' agreement should be read as a forecast of whether or where a film grows. Each surface is one small, ideal patch, which is taken to stay as it is. A rate is that of the most reactive site that was found, however scarce, so a face with few such sites can seem as reactive as one with many. Steps, grain boundaries, dirt, later reactions, the precursor's decomposition in the gas and the growth of nuclei are left out, so a ratio of first steps' rates isn't a film's selectivity. This method's transition states missed our check against measurements: r²SCAN+rVV10 put 18 of 19, mostly of small molecules on silicon and metals, lower against the gas than experiments do, and was off by 0.38 eV on average (76% of their mean size, or 3.7 decades in a rate at 250 °C), and rev-vdW-DF2 by 0.30 eV (59%). A second check judged r²SCAN+rVV10's mean errors by pass marks that we fixed beforehand. Its measurements are mostly of small molecules, and its desorptions mostly of weakly bound ones, near 200 K. The 55 free-energy barriers to desorption from metals were 22% off, mostly too high, which passes, but is no better than guessing one value for all (rev-vdW-DF2 was 30% off, mostly too low, and misses). Without Au and Ag r²SCAN+rVV10's error is 32%, which would miss. The 31 on bare oxides and graphite were 18% off, which passes (rev-vdW-DF2 was 29% off, and misses). The 20 prefactors of desorption were 1.5 decades off, mostly too high, which only just passes, but is no better than guessing one value for all. The 16 free-energy barriers to a first reaction on metals were 26% off, mostly too low, which misses (rev-vdW-DF2 was 26% off, mostly too low, and misses). The 14 free-energy barriers to a layer's decomposition on metals were 51% off, mostly too high, which misses, and is no better than guessing one value for all (rev-vdW-DF2 was 50% off, and misses). The worst was four times too high, in a perfect layer that left its fragments no free site, and 3 more layers gave no value. The 10 chances that a precursor reacts at a collision were 4.2 decades off, too high in 8, which misses, and is no better than guessing one value for all (rev-vdW-DF2 was 4.0 decades off, too high in 8, and misses). About half of those references are our estimates from the dose that saturates a face, whereas the calculation is for its best site. The 12 chances that H₂ or CH₄ reacts at a collision with a metal were 1.6 decades off, too high in 12, which passes (rev-vdW-DF2 was 1.0 decades off, too high in 10, and passes). The 43 full layers' densities were 27% off, which misses. On metals the outcome was right for 42 of 43 molecules that react on heating, and 18 of 27 that leave whole, which misses. Another 5 of its slowest cases hadn't ended. No rate was checked for a precursor of Mo, Ru or Hf, on a native oxide, or for any precursor on a layer.", "definitions": "Energies are electronic ones, in eV, with no zero-point term. A binding energy, a top and a reaction energy count from the surface and the molecule apart, and are negative where they lie lower. A reaction's top is its highest saddle, or what stands in for one, and its products may lie higher still. Its barrier is that top above the whole molecule's bound state, as it's given. No barrier was searched between that state and the gas or a path's start, so the desorption barrier is taken as the binding's size. A reaction's values are those of the site where its path was followed, and its product may lie lower at another. A table of the fastest reaction's rates takes each method's own fastest at each temperature. A star marks what is bound to the surface, and ·H a molecule or ligand that has taken up a hydrogen.", "rates": {"about": "Rates are by transition-state theory, from each named method's energies on r²SCAN+rVV10's structures, with a value for each temperature. The spread is the range of the methods' logarithms. rev-vdW-DF2 and optB88-vdW are close kin, so their agreement shows little. Gases are ideal, with their translation, rigid rotation, symmetry number and spin. Calculated vibrations are r²SCAN+rVV10's harmonic ones, of the whole molecule and of the surface's light atoms that it engages. A small imaginary one counts as real, and any under 50 cm⁻¹ is raised to that. Every site is taken to cover 0.2 nm², to match the calculated one, to ignore its neighbours and to trap each molecule that strikes it while it's empty. Desorption follows from that by detailed balance. “At once” marks a constant over kT/h, about 10¹³ s⁻¹, where this theory fails and no spread is given. A reaction's rate is how fast an unreacted site is converted for good, if that were its only reaction. A product can fall back until its by-product leaves, or until a further step uses it up, which is assumed to take a second. Only the time that a site spends unreacted is counted, so a rate can exceed that step's. The rate includes the wait for a molecule, so it can't exceed the collisions, and methods that all reach that limit may still differ on the barrier. Tunnelling, other conformers and a weakly bound molecule's free gliding are left out, so the spread isn't the whole error. These are single steps on an ideal face, and not rates of growth.", "celsius": [150, 250, 350], "pressures_Pa": {"precursor": 10}}, "surfaces": {"Cu(111)": {"is": "bare Cu(111)", "work_function_eV": {"r²SCAN+rVV10": 4.93}}, "hydroxylated cristobalite": {"is": "α-cristobalite SiO₂(101) with 4.9 single silanols per nm²", "slab's_band_edges_from_the_vacuum_eV": {"r²SCAN+rVV10": {"highest_filled": -8.31, "lowest_empty": -1.59}, "HSE06-D3(BJ)": {"highest_filled": -9.17, "lowest_empty": -1.4}}}}, "precursor_on_the_clean_surfaces": {"Cu(111)": {"cell": "0.88 nm², 64 atoms before the gas, 4×4 k-points and 510 eV", "whole_molecule": {"held_by": "4 bonds between its Hf and the face's Cu and 3 bonds between its Cl and the face's Cu", "shortest_distances_Å": {"its Hf to the face's Cu": 2.51, "its Cl to the face's Cu": 2.43}, "its_most_stretched_bond": "Hf–Cl, by 8%", "bader_charge_of_the_bound_molecule_e": -0.3, "binding_energy_eV": {"r²SCAN+rVV10": -1.24, "rev-vdW-DF2": -0.72, "optB88-vdW": -0.78, "spread": "0.52 eV (42%)"}, "vibrations": "calculated", "desorption": {"log10_prefactor_per_second_at_250_C": 16.5, "log10_rate_constant_per_second": {"r²SCAN+rVV10": [3.0, 5.6, 7.4], "rev-vdW-DF2": [9.2, 10.6, 11.6], "optB88-vdW": [8.5, 10.1, 11.1], "spread": [6.2, 5.0, 4.2]}}}, "fastest_reaction_by_r²SCAN+rVV10_at_250_C": {"equation": "HfCl₄ → HfCl₃* + Cl*", "doubts": ["Some of these results are doubtful; see the notes after them."], "sort": "scission of its Hf–Cl bond", "lengths_at_its_top_Å": {"Hf–Cl, parting": 2.95}, "bader_charge_of_the_gas's_atoms_at_its_end_e": -0.21, "barrier_eV": {"r²SCAN+rVV10": 0.13, "rev-vdW-DF2": 0.08, "optB88-vdW": 0.08, "spread": "0.05 eV (38%)"}, "top_eV": {"r²SCAN+rVV10": -1.11, "rev-vdW-DF2": -0.64, "optB88-vdW": -0.7, "spread": "0.47 eV (42%)"}, "reaction_energy_eV": {"r²SCAN+rVV10": -1.19, "rev-vdW-DF2": -0.71, "optB88-vdW": -0.77, "spread": "0.48 eV (40%)"}, "vibrations": "calculated", "log10_prefactor_per_second_at_250_C": 12.8, "notes_on_the_results": {"doubts": ["By r²SCAN+rVV10 at 250 °C its product mostly falls back, so its rate rests on the assumed further step, and would be higher if that is quicker, as when its parts move apart on the metal or one of them desorbs."]}}, "log10_rate_of_the_fastest_reaction_per_site_per_second": {"r²SCAN+rVV10": [0.0, -1.4, -3.1], "rev-vdW-DF2": [-4.6, -6.1, -7.0], "optB88-vdW": [-3.9, -5.5, -6.5], "spread": [4.6, 4.7, 3.9]}}, "hydroxylated cristobalite": {"cell": "1.63 nm², 112 atoms before the gas, 1×1 k-points and 540 eV", "whole_molecule": {"held_by": "2 bonds between its Hf and the face's O and 3 hydrogen bonds between its Cl and the face's H", "shortest_distances_Å": {"its Hf to the face's O": 2.27, "its Cl to the face's H": 2.17}, "its_most_stretched_bond": "Hf–Cl, by 5%", "bader_charge_of_the_bound_molecule_e": -0.02, "binding_energy_eV": {"r²SCAN+rVV10": -1.19, "rev-vdW-DF2": -0.92, "optB88-vdW": -1.13, "HSE06-D3(BJ)": -1.22, "ωB97M-V": -1.25, "spread": "0.33 eV (28%)"}, "vibrations": "calculated", "desorption": {"log10_prefactor_per_second_at_250_C": 17.9, "log10_rate_constant_per_second": {"r²SCAN+rVV10": [4.8, 7.3, 9.0], "rev-vdW-DF2": [7.9, 9.9, 11.1], "optB88-vdW": [5.5, 7.9, 9.5], "HSE06-D3(BJ)": [4.4, 7.0, 8.7], "ωB97M-V": [4.1, 6.8, 8.5], "spread": [3.8, 3.1, 2.6]}}}, "fastest_reaction_by_r²SCAN+rVV10_at_250_C": {"equation": "O–H* + HfCl₄ → O–HfCl₃* + HCl", "sort": "exchange of its Cl with the face's O–H", "lengths_at_its_top_Å": {"O–H, parting": 1.25, "H–Cl, forming": 1.52, "Hf–O, forming": 1.9}, "barrier_eV": {"rev-vdW-DF2": 0.3, "optB88-vdW": 0.33, "HSE06-D3(BJ)": 0.31, "ωB97M-V": 0.53}, "top_eV": {"r²SCAN+rVV10": -0.8, "rev-vdW-DF2": -0.62, "optB88-vdW": -0.8, "HSE06-D3(BJ)": -0.91, "ωB97M-V": -0.72, "spread": "0.29 eV (36%)"}, "reaction_energy_with_the_by_product_in_the_gas_eV": {"r²SCAN+rVV10": -0.47, "rev-vdW-DF2": -0.35, "optB88-vdW": -0.5, "HSE06-D3(BJ)": -0.59, "ωB97M-V": -0.56, "spread": "0.24 eV (51%)"}, "the_same_with_the_product_settled_to_a_lower_form_which_the_rates_do_not_use_eV": {"r²SCAN+rVV10": -0.61, "rev-vdW-DF2": -0.48, "optB88-vdW": -0.64, "HSE06-D3(BJ)": -0.7, "ωB97M-V": -0.71, "spread": "0.23 eV (38%)"}, "desorption_barrier_of_the_by_product_eV": {"r²SCAN+rVV10": 0.34, "rev-vdW-DF2": 0.31, "optB88-vdW": 0.35, "HSE06-D3(BJ)": 0.34, "ωB97M-V": 0.23, "spread": "0.12 eV (35%)"}, "vibrations": "calculated", "log10_prefactor_per_second_at_250_C": 12.9}, "log10_rate_of_the_fastest_reaction_per_site_per_second": {"r²SCAN+rVV10": [4.2, 4.1, 4.1], "rev-vdW-DF2": [4.2, 4.1, 3.8], "optB88-vdW": [4.2, 4.1, 4.1], "HSE06-D3(BJ)": [4.2, 4.1, 4.1], "ωB97M-V": [4.2, 4.1, 4.0], "spread": [0.0, 0.0, 0.3]}}}, "comparison": {"about": "These are calculated steps on ideal slabs, and no forecast of whether or where a film grows, even where the methods agree. A rule that we built on such steps called 22 of 50 published cases of selective deposition rightly (44%), where always saying “no selectivity” gets 25. What follows comes from the same states as the rates above. The precursor's uptake is how often an empty site gains it for at least a second. Where the bound molecule stays that long, every collision is assumed to count, less any that a calculated saddle before that state turns back. Otherwise it's the collisions times the chance of its likeliest reaction that leaves its central atom there. It has a range where a product can fall back or carry that atom off, or where the whole molecule, if it ignored its neighbours, would fill most sites but leaves within a second, as the further step that uses that state up takes a second or no time. Where r²SCAN+rVV10 has a by-product leave within that second, its calculated exit is the further step, and gives no range.", "log10_of_the_precursor's_uptake_on_Cu(111)_over_that_on_hydroxylated cristobalite": {"r²SCAN+rVV10": ["-3.0 to 0.0", "-5.5 to 0.0", "-7.2 to 0.0"], "rev-vdW-DF2": ["-8.8 to 0.0", "-10.2 to 0.0", "-10.9 to 0.1"], "optB88-vdW": ["-8.1 to 0.0", "-9.6 to 0.0", "-10.6 to 0.0"], "spread": [5.8, 4.7, 3.7]}, "at_250_C": "By r²SCAN+rVV10, on Cu(111) the precursor is taken up by reacting (HfCl₄ → HfCl₃* + Cl*), at about 10^-1 s⁻¹, or at about 10^4 s⁻¹ if that product, which can fall back, is used up at once. On hydroxylated cristobalite the precursor is taken up by reacting (O–H* + HfCl₄ → O–HfCl₃* + HCl), at about 10^4 s⁻¹. On hydroxylated cristobalite part of that reaction's way has no calculated top, so the rate may be too high. Its calculated uptake is left undecided between the two by all 3 methods."}, "run_times": {"about": "Measured hours of all the calculations that this pair draws on, most of which other records share. A card is a GPU.", "programs": ["dft", "dft", "PET-MAD-S 1.6.0", "dft-python", "simple-dftd3 1.7"], "r²SCAN+rVV10": {"core_hours": 105.39}, "rev-vdW-DF2": {"core_hours": 11.38}, "optB88-vdW": {"core_hours": 11.46}, "HSE06-D3(BJ)": {"core_hours": 7.88}, "ωB97M-V": {"core_hours": 73.72}, "searches, and other runs": {"core_hours": 35.26, "card_hours": 0.03}}}